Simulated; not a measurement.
{"formula": "Zr2Pt2GaSb", "space_group": "I-42d", "property": "point defect", "of": {"defect": "Pt vacancy"}, "method": {"name": "HSE06 supercell at one k-point, with the atoms held where r²SCAN left them after a search in PBEsol, and corrected for its size", "program": "VASP 6.6.1, with our DFT code for the band gap and the permittivities, and pydefect 0.10.1 for the correction"}, "notes": ["This method has missed carriers that trap themselves on low-spin Co in its oxides, so it may miss one on Pt here, and a level near a band edge may in truth be deeper.", "The remaining notes are on the crystal's structure and ground state.", "In an intermetallic compound, boride, carbide or silicide of a transition metal, the gap in r²SCAN can be too wide as well as too narrow.", "With spin–orbit coupling a gap in r²SCAN is usually too narrow, so it needn't be nearer the real one than the gap without."], "caution": "Some of these results are doubtful; see the notes after them.", "values": {"host_band_gap_eV": 1.4, "stable_charges": null, "transition_levels": [{"charges": "0/-1", "above_valence_band_eV": null, "below_conduction_band_eV": null}]}, "structure": {"cell": {"a": 6.292, "c": 12.567}, "sites": [["Zr", "8c", 0, 0, 0.2446], ["Pt", "8d", 0.2443, 0.25, 0.125], ["Ga", "4a", 0, 0, 0], ["Sb", "4b", 0, 0, 0.5]], "relaxed_in": "r²SCAN", "starting_structure": "a calculated one from the Open Quantum Materials Database"}, "ground_state": {"method": "r²SCAN", "program": "our DFT code", "energy_above_hull_meV_per_atom": 0, "magnetic_order": "none"}, "notes_on_the_results": {"notes": ["Charges from +2 to −4 were calculated, in a supercell of 60 atoms whose images lie 11.8 Å apart. There, at one mean-value k-point, away from Γ, VASP relaxed 17 defect structures with PBEsol, and then, with r²SCAN, the best at each charge that the defect held. A relaxation stops, often at its first step in the second functional, once it is predicted to gain under 4 meV more in the first or 8 meV in the second, and that gain is counted. One that runs out of steps may have up to 50 meV left. The size correction (after Kumagai and Oba) uses a static permittivity of 20.", "VASP then ran HSE06 on six of the defect's structures and on the perfect cell, with the atoms held. Those are the states that were stable in r²SCAN or might become so, and the hybrid hasn't tested any other charge. The valence-band top is the perfect cell's highest level, moved by r²SCAN's step from its k-point to the true top, and the gap of 1.4 eV is HSE06's by our DFT code. These values leave out spin–orbit coupling, which narrows the ground state's gap by 0.13 eV.", "A carrier is widely spread in the hybrid. In so small a cell its exchange with itself and the size correction then make its level too deep, so that isn't settled.", "A charge of +1 isn't counted, since its last carriers are probably the band's own, which only so small a cell holds near the defect.", "As the Fermi level rises through the gap, the defect's charge seems to go from +1 to 0, then −1. (+1/0) isn't settled, and came out 0.11 eV above the valence-band top and 1.29 eV below the conduction-band bottom. (0/−1) isn't settled, and came out 1.18 eV above the valence-band top and 0.22 eV below the conduction-band bottom.", "Counting from the valence-band top, the study from r²SCAN's energies, in the same gap, has (0/−1) at 1.20 eV.", "At a charge of 0, its 4 nearest Zr (at first 2.66 to 2.78 Å away) move about 0.2 Å inwards, its 2 nearest Ga (at first 2.70 Å away) move by under 0.05 Å on average, and its 2 nearest Sb (at first 2.74 Å away) move about 0.05 Å inwards. At a charge of −1, with one unpaired electron and 48% of the atoms' spin on four Zr, its 4 nearest Zr (at first 2.66 to 2.78 Å away) move about 0.2 Å inwards, its 2 nearest Ga (at first 2.70 Å away) move by under 0.05 Å on average, and its 2 nearest Sb (at first 2.74 Å away) move about 0.05 Å inwards. At a charge of +1, with one unpaired electron and 53% of the atoms' spin on four Zr and two Ga, its 4 nearest Zr (at first 2.66 to 2.78 Å away) move about 0.2 Å inwards, its 2 nearest Ga (at first 2.70 Å away) move by under 0.05 Å on average, and its 2 nearest Sb (at first 2.74 Å away) move about 0.05 Å inwards.", "At a charge of +1 and −1 a carrier has a wide orbital, which in so small a cell gains up to 0.11 eV too much by exchange with itself, so it may be bound that much less."], "on_the_method": {"known_error": "This sort of defect wasn't checked systematically, but donors' levels deeper than 0.1 eV were 0.3 eV from measured ones on average, and anion vacancies' 0.5 eV."}}, "run_times": {"this_property": ["Our DFT code, r²SCAN single point (12 atoms, 36 k-points): 10 s on 4 vCPUs (AMD EPYC).", "Our DFT code, HSE06 single point with band energies (12 atoms, 75 k-points, bands at 2 k-points): 2.3 min on 16 vCPUs (AMD EPYC).", "Our DFT code, r²SCAN single point with band energies (12 atoms, 75 k-points, bands at 4 k-points): 13 s on 4 vCPUs (AMD EPYC).", "Our DFT code, r²SCAN DFPT Γ-point phonons, permittivity and Born charges with their ground state (12 atoms, 5×5×5 k-mesh, further k-points of its own for the field's response): 69 s on 16 vCPUs (AMD EPYC).", "pydefect, finite-size charge corrections, 29 runs: 2 to 3 s each on 4 vCPUs (AMD EPYC), summing to 73 s.", "Its runs, timed or not, include those on the perfect crystal, and the semilocal search for the defect's structures."]}}